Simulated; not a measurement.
{"formula": "(NH4)2ZnF4", "space_group": "P2_1/c", "property": "orbital make-up of the electronic states", "method": {"name": "r²SCAN+rVV10, with Löwdin's projections of the states", "program": "our DFT code", "known_error": "In our tests on 61 crystals, our DFT code and VASP agreed within 0.05 eV on a centre and 1 point on a share nine times in ten, but another choice of orbitals often changes a share by 10 to 60% of itself, and typically moves a centre by 0.1 eV, or by 0.3 for an early metal's d and 0.7 for a metal's p."}, "notes": ["Our DFT code projects the states on free atoms' orbitals, made orthogonal by Löwdin's method, and our own script averages over energy, so counts and shares are approximate.", "A shell's centre is the mean energy of the middle 80% of its filled states, over all its element's atoms, and its marks are the means around their 10% and 90% points. Its count includes its share of the bonds, so a formally empty shell has one too.", "What a shell has below the lowest energy that is counted, as in the 2s bands of N, O and F, is left out, so its count can be short.", "In our tests against measurement (in arXiv:1505.05245 and arXiv:2007.11150), r²SCAN put the d states of Zn and Cd 1.6 to 3.2 eV too high.", "Energies are from the valence-band top, and states are counted down to −12 eV, or −17 for Zn 3d. A shell may have gaps between its marks, so its centre is a mean and needn't be a level. Weight in a distant band can pull a mark far out, and the centre too.", "The shares of the highest filled and the lowest empty state are means over any states that are degenerate with them. Those within 0.3 eV can differ, since a flatter band nearby can outweigh that state.", "The remaining notes are on the crystal's structure and ground state.", "The gap in r²SCAN+rVV10 is typically 20 to 30% too narrow, by our tests."], "caution": "Some of these results are doubtful; see the notes after them.", "values": {"filled_shells": {"N 2p": {"electrons_per_atom": 4.2, "centre_eV": -6.74, "lower_mark_eV": -7.2, "upper_mark_eV": -3.9}, "H 1s": {"electrons_per_atom": 0.4, "centre_eV": -6.89, "lower_mark_eV": -7.2, "upper_mark_eV": -6.3}, "Zn 3d": {"electrons_per_atom": 10.0, "centre_eV": -3.19, "lower_mark_eV": -4.6, "upper_mark_eV": -1.1}, "F 2p": {"electrons_per_atom": 5.8, "centre_eV": -2.48, "lower_mark_eV": -4.8, "upper_mark_eV": -1.4}}, "shares_within_0.3_eV_of_the_valence_band_top_percent": {"F 2p": 58, "Zn 3d": 41, "the rest": 1}, "shares_within_0.3_eV_of_the_conduction_band_bottom_percent": {"H 1s": 28, "F 2p": 3, "the rest": 68}, "shares_of_the_highest_filled_state_percent": {"F 2p": 59, "Zn 3d": 41, "the rest": 1}, "shares_of_the_lowest_empty_state_percent": {"H 1s": 29, "F 2p": 2, "the rest": 69}}, "structure": {"cell": {"a": 7.232, "b": 5.786, "c": 5.73, "beta": 108.91}, "sites": [["N", "4e", 0.3086, 0.0057, 0.6277], ["H", "4e", 0.2054, 0.5885, 0.1764], ["H", "4e", 0.2933, 0.5258, 0.9457], ["H", "4e", 0.2843, 0.1802, 0.6421], ["H", "4e", 0.4487, 0.531, 0.2388], ["Zn", "2a", 0, 0, 0], ["F", "4e", 0.0169, 0.7319, 0.2389], ["F", "4e", 0.294, 0.0204, 0.1342]], "relaxed_in": "r²SCAN+rVV10", "starting_structure": "a guess, made by putting other elements into another crystal's structure, and relaxing or resizing it with learned potentials"}, "ground_state": {"method": "r²SCAN+rVV10", "program": "our DFT code", "energy_above_hull_meV_per_atom": 0, "magnetic_order": "none"}, "notes_on_the_results": {"notes": ["The rest of the states lies in shells that aren't named, such as most elements' outer s, or in no orbital, as between the atoms. At the conduction-band bottom it is so large that the named shells are a poor description. Most metals' empty p shells aren't projected on, so their neighbours' counts and shares take in part of that weight."]}, "run_times": {"this_property": ["Our DFT code, r²SCAN+rVV10 single point with density of states (30 atoms, 100 k-points, 800-point k-mesh for the density of states): 18 s on 16 vCPUs (AMD EPYC)."]}}